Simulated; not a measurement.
{"series": "cyclo[CCCH2CH2CH(O)CH]* → CCH2CH2CH(O)CHC*, on the clean faces of conductors", "what_changes": "the face", "about": "These values are gathered from the members' own records, and the series may have further members that aren't given here. A pair of members is compared in the methods that have both. The methods disagree on it if two put it in opposite orders, each by more than any stated margin, and it's otherwise too close to tell if one is within that margin. Signs are counted likewise. A percentage is null where the mean size is within the margin. Agreement between methods doesn't show that they're right.", "quantities": [{"quantity": "the reaction's energy, in eV", "methods_and_checks": ["Plane-wave PAW DFT. rev-vdW-DF2 made the structures and vibrations, from starts that learned potentials proposed, and r²SCAN+rVV10, optB88-vdW and RPBE are single points on those structures. optB88-vdW is close kin to rev-vdW-DF2, so their agreement shows little, and RPBE has no dispersion, so it binds large fragments too weakly. A star marks what is adsorbed. Each fragment is alone in its cell on a clean face, where a film that grows is crowded and rough. Energies are electronic, with no zero-point energy unless they say so. Against 9 binding energies of H, O and small molecules on Ru, Rh and Ir, derived from measurements, the mean absolute error was 0.33 eV (29% of the mean size) in rev-vdW-DF2, 0.49 (43%) in r²SCAN+rVV10, 0.33 (29%) in optB88-vdW and 0.29 (25%) in RPBE. In rev-vdW-DF2, all of them were too strong. RPBE's error is mostly that of NH₃ and two alkanes, which it binds too weakly or not at all. In rev-vdW-DF2, 7 differences between them of over 0.2 eV (0.61 on average) were 25% off, and 100% had the right sign. So rev-vdW-DF2 missed our pass mark (0.2 eV and 25%, with differences under 50% off and 85% right in sign). Trends between faces are barely tested. No measured case had a halogen, a precursor or a large ligand, or was on Mo or a compound."], "members": [{"member": "Ru(0001)", "rev-vdW-DF2": -0.93, "r²SCAN+rVV10": -1.04, "optB88-vdW": -0.94, "RPBE": -0.84}, {"member": "W(110)", "rev-vdW-DF2": -0.34, "r²SCAN+rVV10": -0.47, "optB88-vdW": -0.33, "RPBE": -0.26}], "agreement": {"margin": 0.05, "all methods but RPBE": {"on_each_member's_sign": {"agree": 2, "disagree": 0}, "on_each_pair's_order": {"agree": 1, "disagree": 0}}, "all methods": {"on_each_member's_sign": {"agree": 2, "disagree": 0}, "on_each_pair's_order": {"agree": 1, "disagree": 0}}, "r²SCAN+rVV10 against rev-vdW-DF2": {"on_each_member's_sign": {"agree": 2, "disagree": 0}, "on_each_pair's_order": {"agree": 1, "disagree": 0}, "mean_difference": -0.12, "mean_absolute_difference_as_percent_of_the_mean_size": 18.9, "mean_absolute_difference_in_changes_between_members_as_percent_of_their_mean_size": 3.4}, "optB88-vdW against rev-vdW-DF2": {"on_each_member's_sign": {"agree": 2, "disagree": 0}, "on_each_pair's_order": {"agree": 1, "disagree": 0}, "mean_difference": 0.0, "mean_absolute_difference_as_percent_of_the_mean_size": 1.6, "mean_absolute_difference_in_changes_between_members_as_percent_of_their_mean_size": 3.4}, "RPBE against rev-vdW-DF2": {"on_each_member's_sign": {"agree": 2, "disagree": 0}, "on_each_pair's_order": {"agree": 1, "disagree": 0}, "mean_difference": 0.085, "mean_absolute_difference_as_percent_of_the_mean_size": 13.4, "mean_absolute_difference_in_changes_between_members_as_percent_of_their_mean_size": 1.7}}}, {"quantity": "the barrier, as the rise from the reactants to the highest of them, the top and the products, in eV", "methods_and_checks": ["Plane-wave PAW DFT. rev-vdW-DF2 made the structures and vibrations, from starts that learned potentials proposed, and r²SCAN+rVV10, optB88-vdW and RPBE are single points on those structures. optB88-vdW is close kin to rev-vdW-DF2, so their agreement shows little, and RPBE has no dispersion, so it binds large fragments too weakly. A star marks what is adsorbed. Each fragment is alone in its cell on a clean face, where a film that grows is crowded and rough. Energies are electronic, with no zero-point energy unless they say so. Against 15 barriers of small molecules on Ru, Rh, Ir and NiAl, derived from measurements (three are those of functionals that match molecular beams, one of them RPBE), the mean absolute error was 0.41 eV (46% of the mean size) in rev-vdW-DF2, 0.50 (55%) in r²SCAN+rVV10, 0.35 (39%) in optB88-vdW and 0.16 (18%) in RPBE. On average rev-vdW-DF2 put the 7 from the gas 0.56 eV (77%) too low, the 5 splittings on the surface 0.29 eV (31%) too low and the 3 recombinations 0.28 eV (22%) too high. In rev-vdW-DF2, 29 differences between them of over 0.2 eV (0.87 on average) were 58% off, and 86% had the right sign. So rev-vdW-DF2 missed our pass mark (0.2 eV and 25%, with differences under 50% off and 85% right in sign). RPBE met it. Trends between faces are barely tested. No measured case had a halogen, a precursor or a large ligand, or was on Mo or a silicide."], "members": [{"member": "Ru(0001)", "rev-vdW-DF2": 0.36, "r²SCAN+rVV10": 0.35, "optB88-vdW": 0.36, "RPBE": 0.36}, {"member": "W(110)", "rev-vdW-DF2": 0.8, "r²SCAN+rVV10": 0.76, "optB88-vdW": 0.81, "RPBE": 0.89}], "agreement": {"margin": 0.05, "all methods but RPBE": {"on_each_member's_sign": {"agree": 2, "disagree": 0}, "on_each_pair's_order": {"agree": 1, "disagree": 0}}, "all methods": {"on_each_member's_sign": {"agree": 2, "disagree": 0}, "on_each_pair's_order": {"agree": 1, "disagree": 0}}, "r²SCAN+rVV10 against rev-vdW-DF2": {"on_each_member's_sign": {"agree": 2, "disagree": 0}, "on_each_pair's_order": {"agree": 1, "disagree": 0}, "mean_difference": -0.025, "mean_absolute_difference_as_percent_of_the_mean_size": 4.3, "mean_absolute_difference_in_changes_between_members_as_percent_of_their_mean_size": 6.8}, "optB88-vdW against rev-vdW-DF2": {"on_each_member's_sign": {"agree": 2, "disagree": 0}, "on_each_pair's_order": {"agree": 1, "disagree": 0}, "mean_difference": 0.005, "mean_absolute_difference_as_percent_of_the_mean_size": 0.9, "mean_absolute_difference_in_changes_between_members_as_percent_of_their_mean_size": 2.3}, "RPBE against rev-vdW-DF2": {"on_each_member's_sign": {"agree": 2, "disagree": 0}, "on_each_pair's_order": {"agree": 1, "disagree": 0}, "mean_difference": 0.045, "mean_absolute_difference_as_percent_of_the_mean_size": 7.8, "mean_absolute_difference_in_changes_between_members_as_percent_of_their_mean_size": 20.5}}}]}